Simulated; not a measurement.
{"formula": "Ba3Lu2O6", "space_group": "I4/mmm", "property": "refractive index and optical absorption", "method": {"name": "r²SCAN by independent particles, moved to HSE06's gap, without excitons, local fields, phonons or spin–orbit coupling", "program": "dft", "known_error": "In our tests on 54 crystals with direct gaps over 1.2 eV, it missed the refractive index measured below the gap by 3% on average, while Abbe numbers were about a quarter too high, and absorption near the edge was often only half the measured."}, "notes": ["r²SCAN puts lutetium's filled 4f level too high, so it may form the valence top here or mix into it, where a real crystal's doesn't.", "The onsets share the error of HSE06's gap. In our tests on 150 semiconductors to which it gave 1 to 4 eV, HSE06 missed the measured gap by 0.3 eV on average, and was up to about 1 eV too narrow in ionic ones.", "Coordinates of k are in the reciprocal axes of the conventional cell.", "The remaining notes are on the crystal's structure and ground state.", "The gap in r²SCAN is typically 20 to 30% too narrow, by our tests."], "structure": {"cell": {"a": 4.295, "c": 21.444}, "sites": [["Ba", "2a", 0, 0, 0], ["Ba", "4e", 0, 0, 0.1825], ["Lu", "4e", 0, 0, 0.3982], ["O", "4e", 0, 0, 0.3021], ["O", "8g", 0, 0.5, 0.0838]], "relaxed_in": "r²SCAN", "starting_structure": "a calculated one, made by putting other elements into a structure from the Materials Project or the Crystallography Open Database and relaxing it with the learned potential PET-OMat"}, "values": {"refractive_index_at_long_wavelengths": 1.95, "electronic_permittivity": 3.79, "refractive_index_at_589_nm": 1.99, "refractive_index_at_589_nm_by_polarisation": {"across c": 1.96, "along c": 2.05}, "birefringence_at_long_wavelengths": 0.078, "birefringence_at_589_nm": 0.088, "abbe_number": 33, "onset_of_direct_absorption_at_1_per_μm_eV": 4.31, "onset_above_band_gap_eV": 0.44, "onset_of_direct_absorption_at_10_per_μm_eV": 5.22, "direct_absorption_at_589_nm_per_μm": 0, "efficiency_of_an_ideal_solar_cell_0.5_μm_thick_by_direct_absorption_percent": 0.0}, "ground_state": {"method": "r²SCAN", "program": "dft", "energy_above_hull_meV_per_atom": 16, "magnetic_order": "none"}, "notes_on_the_results": {"notes": ["Every transition is moved up by 0.99 eV, which makes the least direct gap 3.87 eV, as in HSE06. That is also its band gap.", "The transition across r²SCAN's least direct gap, at the zone-boundary point k = (0.5, 0.5, 0), is forbidden or nearly so: its Kane energy 2|p|²/m is under 0.01 eV. The first transition at that point whose mean Kane energy is 1 eV or more lies 2.55 eV higher.", "Direct absorption that is under 1 per μm, but can still matter in a thick piece, begins at the least direct gap of 3.87 eV.", "Some polarisation reaches 1 per μm at 4.29 eV, and at 4.49 eV all of them do, a spread of 0.20 eV. By axis, it is first reached at 4.29 eV across c and 4.49 eV along c.", "Up to 11 eV, the mean ε₂, smoothed, has peaks of 4.9 at 7.9 eV and 4.6 at 9.7 eV."]}, "run_times": {"this_property": ["HSE06 single point with band energies (11 atoms, 64 k-points, bands at 1 k-point): 8.5 min on 16 vCPUs (AMD EPYC).", "r²SCAN single point with independent-particle optics, 2 runs (11 atoms, 100 k-points): 13 s (1 k-point for the optics, 45 empty bands) and 2.9 min (65 empty bands) on 4 vCPUs (AMD EPYC).", "Together these used 2.5 vCPU-hours."]}}